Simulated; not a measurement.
{"formula": "Sr3Fe2O7", "space_group": "I4/mmm", "property": "Raman spectrum", "method": {"name": "harmonic modes at Γ, from force constants by displacements in r²SCAN+U", "program": "The DFT code, with our own scripts for the modes and their symmetries", "known_error": "In our tests on 8 metals, half of 23 measured Raman lines were met within 2.1%, but three were 13 to 15% off."}, "notes": ["Only a few kinds of bond are examined in naming a mode's motion, so it may also stretch others.", "The lines' areas aren't calculated.", "Scattering by magnons is left out.", "The k-points can move a metal's low modes far: in our tests a denser mesh raised one by half in one metal, and made a large imaginary one real in another.", "The remaining notes are on the crystal's structure and ground state.", "r²SCAN+U can choose the wrong magnetic order, or give one to a crystal that really has none."], "caution": "Some of these results are doubtful; see the notes after them.", "structure": {"cell": {"a": 3.847, "c": 20.171}, "sites": [["Sr", "2a", 0, 0, 0], ["Sr", "4e", 0, 0, 0.1833], ["Fe", "4e", 0, 0, 0.4031], ["O", "2b", 0, 0, 0.5], ["O", "4e", 0, 0, 0.307], ["O", "8g", 0, 0.5, 0.0955]], "relaxed_in": "r²SCAN+U (U = 2.5 eV on Fe)", "starting_structure": "a calculated one from the Materials Project"}, "values": {"lines_allowed_by_symmetry": 10, "strongest_line_cm-1": null, "strongest_line_percent_of_area": null, "strongest_line_efficiency_1e-9_per_cm_per_sr": null, "total_efficiency_1e-9_per_cm_per_sr": null, "lines": [{"frequency_cm-1": 98, "symmetry": "Eg", "kinetic_energy_and_motion": "Sr 70%, Fe 18%"}, {"frequency_cm-1": 173, "symmetry": "A1g", "kinetic_energy_and_motion": "Sr 82%"}, {"frequency_cm-1": 178, "symmetry": "Eg", "kinetic_energy_and_motion": "Fe 42%, Sr 30%, O 29%"}, {"frequency_cm-1": 237, "symmetry": "A1g", "kinetic_energy_and_motion": "Fe 60%, O 24%, Sr 16%"}, {"frequency_cm-1": 274, "symmetry": "Eg", "kinetic_energy_and_motion": "O 85%"}, {"frequency_cm-1": 305, "symmetry": "Eg", "kinetic_energy_and_motion": "O 76%, Fe 24%"}, {"frequency_cm-1": 315, "symmetry": "B1g", "kinetic_energy_and_motion": "O 100%"}, {"frequency_cm-1": 426, "symmetry": "A1g", "kinetic_energy_and_motion": "O 82%, Fe 17%"}, {"frequency_cm-1": 544, "symmetry": "Eg", "kinetic_energy_and_motion": "O 98%; stretches Fe–O"}, {"frequency_cm-1": 551, "symmetry": "A1g", "kinetic_energy_and_motion": "O 84%, Fe 15%; stretches Fe–O"}], "optical_modes_by_where_symmetry_allows_them": {"Raman": "4A1g + B1g + 5Eg", "infrared": "5A2u + 6Eu", "neither Raman nor infrared": "B2u"}}, "ground_state": {"method": "r²SCAN+U", "program": "dft", "energy_above_hull_meV_per_atom": 0, "magnetic_order": "ferromagnetic", "kind_of_order_is_decided_in_this_method": false}, "notes_on_the_results": {"notes": ["In r²SCAN+U the crystal has no gap, so any laser would be in resonance.", "A separate calculation of its harmonic spectrum, by frozen waves, found no imaginary mode at its own wavevectors.", "The remaining notes are on the crystal's structure and ground state.", "The magnetic order is undecided, since the lowest states are too close to rank with confidence.", "The Fe ions lie on a symmetry axis and, by a rough count from the net moment, may have their d level partly filled, and no run started from a Jahn–Teller distortion that alternates from ion to ion. So r²SCAN+U could have missed a gap that needs such a distortion, or an order of the orbitals or charges.", "The crystal comes out as a metal with its U, which suits insulators: a U favours moments, and an order of charges or orbitals that would open a gap can be missed."]}, "run_times": {"this_property": ["r²SCAN+U finite-difference Γ-point phonons with their ground state (12 atoms, 675 k-points, spin-polarised): 11 min on 16 vCPUs (AMD EPYC)."]}}